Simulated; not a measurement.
{"formula": "Nb11Co4Ir9", "space_group": "Cmmm", "property": "relaxed structure and formation energy", "method": {"name": "r²SCAN", "program": "dft", "known_error": "On magnetic metals in our tests, it missed measured formation enthalpies by 0.08 eV per atom and volumes by 2% on average. Its competing phases and elements may have used any of our builds. Put on one zero, their energies agreed within 0.13 meV per atom in nine of ten, but about one magnetic run in fifty ended in another state."}, "notes": ["A learned potential took the relaxation's first steps, and DFT finished it. No distortion of lower symmetry was looked for, except any that an order of spins or orbitals brings, so the crystal may be unstable against one.", "The values with spin–orbit coupling rest on a further run, with no atom moved and the spins started along c. All the others leave it out.", "The hull is built from a list of measured and predicted phases of these elements, in the same method. Most of those were relaxed by a learned potential and then loosely by DFT, which in a few left the potential's cell as it was.", "In our tests the cohesive energies of 22 transition metals missed by 0.4 eV per atom on average, and a compound carries its elements' errors in proportion.", "The states at the Fermi level are averaged over about 0.1 eV.", "A label such as Nb1 counts that element's sites, in the structure's order.", "The formation energy is relative to bcc Nb, ferromagnetic fcc Co (lower in r²SCAN than its usual form) and fcc Ir.", "Our list of phases has no other structure of this formula, so none was compared.", "r²SCAN puts the magnetic metals Cr, Fe and Co too low in energy beside many of their compounds, so one that has been made can seem unstable, most of all where that element is among its competing phases. In our tests, the formation energies of CoSb, Co₂P, Zr₂Co, HfCo₂, FeGe, FeSi and Cr₃Si lay about 0.1 to 0.2 eV per atom above measured ones, but those of Pt's alloys with Cr or Fe (CrPt₃, FePt, FePt₃ and Fe₃Pt) lay about as far below.", "r²SCAN can give a metal moments that are too large, or that the real one lacks, and can choose the wrong order."], "structure": {"cell": {"a": 12.14, "b": 20.104, "c": 2.979}, "sites": [["Nb", "2a", 0, 0, 0], ["Nb", "4g", 0.2954, 0, 0], ["Nb", "4i", 0, 0.1727, 0], ["Nb", "4i", 0, 0.3732, 0], ["Nb", "8p", 0.2215, 0.1721, 0], ["Co", "8q", 0.1566, 0.4041, 0.5], ["Ir", "2c", 0.5, 0, 0.5], ["Ir", "8q", 0.1155, 0.2719, 0.5], ["Ir", "8q", 0.129, 0.0741, 0.5]], "relaxed_in": "r²SCAN", "before_relaxation": {"source": "a calculated one from the Alexandria database", "space_group": "Cmmm", "cell": {"a": 12.392, "b": 20.118, "c": 2.978}, "sites": [["Nb", "2a", 0, 0, 0], ["Nb", "4g", 0.2956, 0, 0], ["Nb", "4i", 0, 0.1713, 0], ["Nb", "4i", 0, 0.3742, 0], ["Nb", "8p", 0.2221, 0.1739, 0], ["Co", "8q", 0.1555, 0.4042, 0.5], ["Ir", "2c", 0.5, 0, 0.5], ["Ir", "8q", 0.1123, 0.2722, 0.5], ["Ir", "8q", 0.1319, 0.0739, 0.5]]}}, "values": {"formation_energy_eV_per_atom": -0.449, "energy_above_hull_meV_per_atom": 25, "cohesive_energy_eV_per_atom": 6.86, "band_gap_eV": 0.0, "states_at_fermi_level_per_eV_per_atom": 0.47, "unenhanced_sommerfeld_coefficient_mJ_per_K2_per_mol_of_atoms": 1.1, "density_g_per_cm3": 13.65, "volume_Å3_per_atom": 15.15, "magnetic_order": "antiferromagnetic", "kind_of_order_is_decided_in_this_method": true, "net_moment_μB_per_formula_unit": 0.0, "formation_energy_with_spin_orbit_eV_per_atom": -0.449, "band_gap_with_spin_orbit_eV": 0.0, "states_at_fermi_level_with_spin_orbit_per_eV_per_atom": 0.47, "dimensions_of_bonding": 3, "is_polar": false, "nearest_neighbours_Å": {"Nb–Co": 2.49, "Nb–Ir": 2.62, "Co–Ir": 2.64, "Nb–Nb": 2.69}, "neighbours": {"Nb1": "8 Ir at 2.62 Å and 4 Nb (2 at 2.98 and 2 at 3.47 Å)", "Nb2 and Nb4": "4 Co at 2.49 to 2.51 Å, 6 Ir at 2.89 to 2.95 Å and 2 Nb at 2.98 Å", "Nb3": "5 Nb (2 at 2.69, 2 at 2.98 and 1 at 3.47 Å) and 8 Ir (4 at 2.86 and 4 at 2.93 Å)", "Nb5": "2 Co at 2.60 Å, 4 Nb (1 at 2.69, 2 at 2.98 and 1 at 3.21 Å) and 6 Ir (2 at 2.71, 2 at 2.72 and 2 at 2.81 Å)", "Co": "6 Nb (2 at 2.49, 2 at 2.51 and 2 at 2.60 Å), 3 Ir (1 at 2.64, 1 at 2.70 and 1 at 2.71 Å) and 2 Co at 2.98 Å", "Ir1": "4 Co at 2.71 Å, 8 Nb (4 at 2.90 and 4 at 2.95 Å) and 2 Ir at 2.98 Å", "Ir2": "1 Co at 2.70 Å, 8 Nb at 2.72 to 2.89 Å and 3 Ir (1 at 2.80 and 2 at 2.98 Å)", "Ir3": "8 Nb at 2.62 to 2.93 Å, 1 Co at 2.64 Å and 4 Ir (3 at 2.98 and 1 at 3.13 Å)"}, "lowest_mixture_of_other_formulas": [{"formula": "NbIr", "space_group": "Cmcm", "share_of_atoms": 0.667, "formation_energy_eV_per_atom": -0.59}, {"formula": "Nb3Ir", "space_group": "Pm-3n", "share_of_atoms": 0.167, "formation_energy_eV_per_atom": -0.487, "structure_is_from": "the Materials Project"}, {"formula": "Co", "share_of_atoms": 0.167}], "energy_above_that_mixture_meV_per_atom": 25}, "run_times": {"relaxation_and_ground_state": ["The learned potential PET-OMat, first guess at the structure, which DFT may not use (24 atoms): 9 s on 4 vCPUs (Intel Xeon).", "r²SCAN single point (24 atoms, 32 k-points, spin-polarised): 31 s on 4 vCPUs (Intel Xeon).", "r²SCAN single point, 13 runs: from 14 s (24 atoms, 108 k-points, light settings) to 4.3 min (48 atoms, 132 k-points, spin-polarised) on 16 vCPUs (Intel Xeon), summing to 15 min.", "r²SCAN relaxation (24 atoms, 126 k-points, spin-polarised, 7 steps): 2.2 min on 16 vCPUs (Intel Xeon).", "r²SCAN single point, 8 runs (48 atoms, spin-polarised, light settings): from 80 s (48 k-points) to 4.2 min (54 k-points) on 16 vCPUs, summing to 23 min.", "r²SCAN single point with band energies (48 atoms, 132 k-points, bands at 102 k-points, spin-polarised): 7.2 min on 16 vCPUs (Intel Xeon).", "r²SCAN single point with density of states (48 atoms, 42 k-points, 336-point k-mesh for the density of states, spin-polarised): 3.2 min on 16 vCPUs (Intel Xeon).", "r²SCAN+SOC single point with density of states (48 atoms, 42 k-points, 336-point k-mesh for the density of states): 18 min on 16 vCPUs (Intel Xeon).", "Together these used 19 vCPU-hours."]}}